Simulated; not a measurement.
{"formula": "Zr5AgSb3", "space_group": "P6_3/mcm", "property": "surface energy and work function", "of": {"face": "(1 0 -1 0)", "termination": "Sb, with Zr at 0.35 Å beneath it as cut"}, "method": {"name": "r²SCAN on a slab", "program": "dft", "known_error": "In our r²SCAN tests, work functions were 0.2 eV too low on average and up to 0.7 (37 faces of 16 crystals), and five elements' mean surface energies within 21% of measurement; compounds' are untested."}, "notes": ["The surface stress is rough: in our test on one face of a metal, it went from 0.8 to 1.9 N/m with the mesh and the thickness.", "The cut breaks 23.4 Zr–Sb (2.97 to 3.09 Å) and 15.6 Zr–Zr (3.49 Å) bonds per nm², for the two new faces together.", "The slab is bare and stoichiometric. A learned potential (PET-OMat) chose its cut and starting positions, from which r²SCAN relaxed it. A reconstruction may have been missed, and no other thickness was tried.", "The values leave out spin–orbit coupling."], "structure": {"cell": {"a": 8.707, "c": 5.882}, "sites": [["Zr", "4d", "1/3", "2/3", 0], ["Zr", "6g", 0.2789, 0, 0.25], ["Ag", "2b", 0, 0, 0], ["Sb", "6g", 0.6201, 0, 0.25]], "relaxed_in": "r²SCAN", "starting_structure": "a calculated one from the Materials Project", "slab": {"atoms": 36, "thickness_A": 15.1, "surface_cell": {"a": 5.88, "b": 8.71, "gamma": 90.0}}}, "values": {"surface_energy_J_per_m2": 1.23, "work_function_eV": 4.08, "tensile_surface_stress_averaged_over_directions_N_per_m": 2.2, "outer_atoms_move_out_from_slab_middle_A": {"Sb": 0.08}}, "ground_state": {"method": "r²SCAN", "program": "dft", "energy_above_hull_meV_per_atom": 0, "magnetic_order": "none"}, "run_times": {"this_property": ["The learned potential PET-OMat, first guess at the structure, which DFT may not use (18 atoms): 9 s on 4 vCPUs (Intel Xeon).", "The learned potential PET-OMat, screening and relaxations of candidate slabs, 3 runs (at most 112 atoms): from 58 s (1 face) to 3.6 min (12 faces) on 16 vCPUs (AMD EPYC), summing to 6.4 min.", "r²SCAN relaxation in a fixed cell, 5 runs (cell with vacuum): from 27 s (36 atoms, 35 k-points, 5 steps) to 15 min (108 atoms, 12 k-points, 8 steps) on 16 vCPUs, summing to 22 min.", "r²SCAN single point, 10 runs: from 13 s (18 atoms, 588 k-points) to 4.1 min (36 atoms, 336 k-points) on 16 vCPUs, summing to 17 min.", "Together these used 12 vCPU-hours.", "These runs were for 5 cuts of its faces together."]}}